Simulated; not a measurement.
{"formula": "CaZnOS", "space_group": "P6_3mc", "property": "the gap in a hybrid whose share of exact exchange follows the crystal's screening", "method": {"name": "a dielectric-dependent hybrid, starting from the crystal as relaxed in r²SCAN", "program": "dft", "run_in": "DD-r²SCANH with spin–orbit coupling", "in_general": "DD-r²SCANH is r²SCAN with a share 1/ε∞ of exact exchange at every range. Elements beyond Ni bring spin–orbit coupling, except beside some lanthanides. Zero-point motion, narrowing wide gaps by up to 1 eV, is omitted. Allowing for both, over 39 solids (Riemelmoser et al., 2026, Nat. Commun. 17, 8323) its mean error was 0.1 eV for gaps under 4.5 eV and 0.4 above. HSE06 rivals it only below 2 eV. The DFT code gives the permittivity and the levels, and our own scripts find the band edges among them.", "caveats": ["This hybrid has no fitted number, but its authors chose r²SCAN as its base by agreement with measured band gaps, and this crystal may have been among those compared."]}, "notes": ["The DFT code calculated the crystal as relaxed in r²SCAN, with no atom moved, in the dielectric-dependent hybrid DD-r²SCANH, which here is r²SCAN with 22.5% exact exchange at every range."], "values": {"band_gap_by_DD-r²SCANH_in_eV": 4.9, "excess_of_the_least_direct_gap_over_the_band_gap_by_DD-r²SCANH_in_eV": 0, "electronic_permittivity_by_r²SCAN": 4.44}, "structure": {"cell": {"a": 3.75, "c": 11.333}, "sites": [["Ca", "2b", "1/3", "2/3", 0], ["Zn", "2a", 0, 0, 0.229], ["O", "2a", 0, 0, 0.0616], ["S", "2b", "1/3", "2/3", 0.3107]], "relaxed_in": "r²SCAN", "starting_structure": "a calculated one from the Materials Project"}, "notes_on_the_results": {"notes": ["That share is the inverse of the electronic permittivity, which by perturbation theory in r²SCAN is 4.44, the mean of the principal values 4.03, 4.64 and 4.64.", "Band gap in DD-r²SCANH, with spin–orbit coupling: 4.90 eV, direct, at Γ. Without the coupling the band gap is 4.92 eV."]}, "run_times": {"this_calculation": ["r²SCAN DFPT permittivity and Born charges with their ground state (8 atoms, 72 k-points, further k-points of its own for the field's response): 20 s on 4 vCPUs (AMD EPYC).", "r²SCAN-based global hybrid single point (8 atoms, 50 k-points): 7 s on 16 vCPUs (AMD EPYC).", "r²SCAN+SOC single point with band energies (8 atoms, 54 k-points, with a search for the band edges over many further k-points): 9 s on 16 vCPUs (Intel Xeon).", "r²SCAN-based global hybrid+SOC single point (8 atoms, 50 k-points): 36 s on 16 vCPUs (AMD EPYC).", "Together these used 15 vCPU-minutes."]}}